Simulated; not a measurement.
{"material": "amorphous Ta₀.₇La₀.₃O₂.₂ on monolayer MoSe₂", "family": "amorphous insulators on monolayer channels", "design": {"channel": "MoSe2", "host": "Ta", "guest": "La", "share": 0.3, "nitrogen": 0}, "what": "one periodic stack of amorphous Ta₀.₇La₀.₃O₂.₂ and monolayer MoSe₂, with two interfaces", "formula": "La11Mo12Ta25H8O83Se24", "method": "A stack is periodic, with one perfect trigonal prismatic sheet of 12 formula units between the two faces of a film of the insulator. The film was melted and quenched alone by the learned potential PET-MAD, with every mass set to 25 u, and four hydrogens on each face, which extra anions balance (two H₂O in an oxide). Restraints kept it within 21 Å, the anions apart, and each hydrogen on an anion near its face. That potential, with D3's dispersion, laid the sheet on the film and set the stack's height. Then r²SCAN+rVV10 relaxed its atoms for up to about eight steps at Γ, and r²SCAN at one other k-point lined up the sheet and the film's middle by the potentials at their atoms. The insulator's edges are medians over 6 cells of the glass alone, which PET-MAD quenched and r²SCAN relaxed. They are from PBE0 with 1/ε∞ of exact exchange, in one snapshot of PET-MAD's zero-point and 300 K vibrations. The sheet is cut from the 2H crystal, as r²SCAN+rVV10 relaxes that. Its edges are the free sheet's in HSE06, each moved as spin–orbit coupling moves r²SCAN's. The code is our DFT code, but for the crystal, the spin–orbit shifts and the glass's ε∞, which are VASP's.", "check_against_measurements": {"summary": "This method failed its check, against 20 barriers for holes by photoemission on MoS₂ and WS₂ of one or more layers. A change of insulator was 1.31 eV off (root mean square), where 0.5 was allowed and predicting no change gives 1.28. The values were 1.0 eV off, and the worst, one each of TiO₂ and ZnO, 2.5 eV. Three changes of channel on silica were 0.95 eV off, against 0.57. Six conduction edges by internal photoemission were from 0.4 eV too low to 1.4 eV too high. These figures are from before hydrogen was tethered to the anions in the melt. The channel's gap, which the barrier for electrons subtracts, is unchecked, as are the density, the permittivity and the bonds.", "properties": {}}, "caveats": ["The barriers rest on the dipoles of the film's faces, which the potential and the assumed amount of hydrogen set, and the standard errors leave that out. The potential feels no long-range field, and nothing keeps a film unpolarised. So a stack's barriers are for the film's middle, between faces whose own can differ by 2 eV. An insulator that is grown on a sheet may meet it quite differently, and its screening of the sheet's gap isn't included.", "A stack has a gap if r²SCAN gives it over 0.3 eV at its one k-point. The others are averaged in, and the mean is unsound if they are the majority.", "By our own rule, a cell is partly crystallised if its cations' strongest Bragg peak is over half a perfect crystal's. Glassy ones have 0.15 to 0.4 of it, and some lie between.", "The hybrid's gaps of these glasses can miss those of real films by about 2 eV either way. Silica's is 9.9 eV against a measured 8.9 (Afanas'ev and Stesmans, 2000).", "The quick quench leaves defects in some films, such as molecules of water, or silicon with under four anions."], "this_stack": {"electron_barrier_ev": 1.291, "hole_barrier_ev": 2.638, "r2scan_gap_at_one_k_point_ev": 2.001}, "mean_of_all_stacks": {"electron_barrier_ev": 1.493, "hole_barrier_ev": 2.435, "percent_with_a_gap": 100.0}, "partly_crystallised": false, "strongest_bragg_peak_of_the_cations": 0.213, "closest_pair_across_without_hydrogen": {"atoms": "Se–O", "angstrom": 2.84}, "hydrogens_on_no_anion": 0, "oxygens_with_two_or_more_hydrogens": 1, "quench_ps": 14.4, "structure_from_learned_potential": {"lattice_angstrom": [[11.46, 0.0, 0.0], [-5.73, 9.924, 0.0], [0.0, 0.0, 25.503]], "sites_fractional": [["Mo", 0.1657, 0.6665, 0.061], ["Se", 0.8318, 0.3324, 0.9968], ["Se", 0.8312, 0.333, 0.1259], ["Mo", 0.3319, 0.9997, 0.0616], ["Se", 0.9984, 0.6666, 0.9966], ["Se", 0.9983, 0.6659, 0.1257], ["Mo", 0.163, 0.1645, 0.0636], ["Se", 0.8315, 0.8323, 0.997], ["Se", 0.832, 0.8329, 0.127], ["Mo", 0.3317, 0.5, 0.063], ["Se", 0.9986, 0.1652, 0.9976], ["Se", 0.996, 0.1657, 0.1275], ["Mo", 0.4995, 0.8324, 0.0609], ["Se", 0.1658, 0.4989, 0.9969], ["Se", 0.164, 0.5005, 0.1269], ["Mo", 0.4983, 0.3329, 0.0628], ["Se", 0.1646, 0.0006, 0.9974], ["Se", 0.1654, 0.998, 0.1274], ["Mo", 0.6656, 0.666, 0.0622], ["Se", 0.3279, 0.3307, 0.9999], ["Se", 0.3316, 0.3331, 0.1279], ["Mo", 0.8313, 0.9987, 0.0621], ["Se", 0.4982, 0.6637, 0.997], ["Se", 0.4994, 0.6674, 0.127], ["Mo", 0.6649, 0.1656, 0.0617], ["Se", 0.3323, 0.8336, 0.9959], ["Se", 0.3341, 0.8332, 0.125], ["Mo", 0.8317, 0.4995, 0.0616], ["Se", 0.4984, 0.1675, 0.9971], ["Se", 0.4987, 0.1656, 0.1269], ["Mo", 0.9984, 0.8332, 0.0619], ["Se", 0.6648, 0.499, 0.9976], ["Se", 0.6658, 0.4996, 0.1272], ["Mo", 0.9982, 0.3325, 0.062], ["Se", 0.6662, 0.9998, 0.9965], ["Se", 0.6643, 0.9987, 0.1264], ["Ta", 0.6282, 0.3099, 0.4174], ["Ta", 0.0275, 0.8999, 0.3664], ["O", 0.1981, 0.0405, 0.6473], ["O", 0.625, 0.3178, 0.7346], ["O", 0.8441, 0.6351, 0.8109], ["La", 0.236, 0.279, 0.6789], ["O", 0.2544, 0.3504, 0.386], ["O", 0.4665, 0.1567, 0.4158], ["Ta", 0.9489, 0.8225, 0.5463], ["Ta", 0.421, 0.4747, 0.4257], ["Ta", 0.4823, 0.722, 0.5035], ["O", 0.084, 0.8727, 0.3037], ["Ta", 0.1305, 0.4145, 0.372], ["Ta", 0.2904, 0.0687, 0.5783], ["O", 0.4541, 0.5994, 0.3687], ["O", 0.2971, 0.9243, 0.7151], ["O", 0.4444, 0.1025, 0.631], ["O", 0.1825, 0.7671, 0.2326], ["O", 0.9772, 0.5528, 0.726], ["Ta", 0.3082, 0.6032, 0.6937], ["O", 0.9542, 0.414, 0.4967], ["O", 0.2531, 0.7162, 0.6548], ["Ta", 0.5036, 0.3514, 0.5422], ["Ta", 0.9168, 0.1189, 0.5902], ["O", 0.9266, 0.9988, 0.8223], ["O", 0.4485, 0.5472, 0.7293], ["O", 0.903, 0.8667, 0.4825], ["O", 0.0178, 0.2886, 0.4263], ["O", 0.4714, 0.3634, 0.9053], ["O", 0.7953, 0.0833, 0.7568], ["La", 0.3382, 0.9407, 0.4461], ["O", 0.9006, 0.4712, 0.2853], ["O", 0.0087, 0.3322, 0.3192], ["O", 0.9376, 0.9687, 0.5848], ["La", 0.8935, 0.5766, 0.644], ["O", 0.4608, 0.3295, 0.6764], ["O", 0.338, 0.668, 0.5556], ["O", 0.7378, 0.2109, 0.2386], ["O", 0.5769, 0.0641, 0.6921], ["O", 0.3089, 0.2454, 0.5821], ["O", 0.0602, 0.7603, 0.5904], ["O", 0.9154, 0.4079, 0.8158], ["Ta", 0.8212, 0.2916, 0.303], ["O", 0.6077, 0.8333, 0.7662], ["O", 0.4629, 0.7813, 0.2686], ["O", 0.3218, 0.5414, 0.4693], ["O", 0.0042, 0.7351, 0.3972], ["O", 0.0794, 0.2679, 0.7889], ["Ta", 0.6873, 0.9642, 0.7058], ["O", 0.6923, 0.2852, 0.349], ["La", 0.8064, 0.7879, 0.7696], ["O", 0.0268, 0.209, 0.5212], ["O", 0.6149, 0.3618, 0.6007], ["O", 0.6221, 0.6759, 0.835], ["La", 0.765, 0.6577, 0.4345], ["O", 0.7203, 0.2253, 0.4523], ["Ta", 0.4032, 0.92, 0.6577], ["O", 0.0695, 0.2606, 0.6212], ["O", 0.0719, 0.5271, 0.5912], ["O", 0.8243, 0.8233, 0.366], ["O", 0.1313, 0.7073, 0.829], ["Ta", 0.6034, 0.2551, 0.6658], ["La", 0.1307, 0.1508, 0.4518], ["O", 0.6284, 0.3953, 0.4885], ["O", 0.5682, 0.6427, 0.4611], ["O", 0.2141, 0.1793, 0.8644], ["O", 0.9791, 0.7875, 0.7018], ["O", 0.5495, 0.4263, 0.808], ["O", 0.089, 0.5448, 0.4027], ["Ta", 0.547, 0.4457, 0.7345], ["O", 0.1586, 0.4473, 0.7096], ["O", 0.8061, 0.0849, 0.6495], ["O", 0.3462, 0.5124, 0.8361], ["La", 0.9233, 0.3115, 0.7365], ["O", 0.7533, 0.8502, 0.6859], ["O", 0.6075, 0.8663, 0.3644], ["O", 0.3285, 0.814, 0.3677], ["O", 0.9131, 0.6536, 0.5027], ["O", 0.7909, 0.1405, 0.546], ["O", 0.4896, 0.5051, 0.5552], ["O", 0.8109, 0.0465, 0.4417], ["O", 0.2426, 0.5711, 0.3261], ["O", 0.0013, 0.06, 0.3705], ["O", 0.6157, 0.8001, 0.553], ["O", 0.3546, 0.3281, 0.4793], ["Ta", 0.799, 0.9856, 0.3735], ["O", 0.3488, 0.5202, 0.6373], ["Ta", 0.1141, 0.1337, 0.8008], ["Ta", 0.1308, 0.9454, 0.7128], ["O", 0.327, 0.8997, 0.5864], ["O", 0.4799, 0.8582, 0.4687], ["Ta", 0.9863, 0.5672, 0.4602], ["O", 0.1451, 0.9592, 0.7877], ["O", 0.4455, 0.8045, 0.8559], ["O", 0.7017, 0.5813, 0.7034], ["O", 0.15, 0.9738, 0.5296], ["O", 0.5621, 0.4397, 0.4], ["O", 0.4333, 0.127, 0.8425], ["O", 0.7969, 0.1085, 0.3275], ["O", 0.0669, 0.0719, 0.723], ["Ta", 0.1866, 0.6992, 0.5705], ["La", 0.0871, 0.6627, 0.3212], ["La", 0.6073, 0.6745, 0.6246], ["O", 0.4269, 0.1482, 0.5273], ["O", 0.3103, 0.2467, 0.7707], ["Ta", 0.9688, 0.5822, 0.7982], ["Ta", 0.4019, 0.2662, 0.8413], ["O", 0.1631, 0.7091, 0.496], ["O", 0.8266, 0.4858, 0.4196], ["La", 0.2318, 0.4222, 0.5535], ["Ta", 0.8667, 0.2182, 0.4799], ["Ta", 0.4665, 0.6953, 0.8108], ["O", 0.8052, 0.694, 0.5888], ["O", 0.3404, 0.702, 0.7601], ["O", 0.5034, 0.8254, 0.666], ["O", 0.1796, 0.9998, 0.4097], ["La", 0.3226, 0.8943, 0.8137], ["O", 0.7876, 0.329, 0.6579], ["Ta", 0.429, 0.7393, 0.3411], ["H", 0.3978, 0.744, 0.2408], ["H", 0.6941, 0.1144, 0.2347], ["H", 0.1745, 0.8471, 0.2374], ["H", 0.1313, 0.7245, 0.2009], ["H", 0.6117, 0.5872, 0.8412], ["H", 0.8686, 0.0364, 0.8132], ["H", 0.4685, 0.4451, 0.9107], ["H", 0.253, 0.4535, 0.8266]]}, "structure_after_r2scan": {"lattice_angstrom": [[11.46, 0.0, 0.0], [-5.73, 9.924, 0.0], [0.0, 0.0, 25.503]], "sites_fractional": [["Mo", 0.142, 0.7205, 0.0533], ["Se", 0.8084, 0.3865, 0.9885], ["Se", 0.8091, 0.3881, 0.119], ["Mo", 0.3086, 0.0542, 0.0539], ["Se", 0.9749, 0.7204, 0.9883], ["Se", 0.9749, 0.7201, 0.1186], ["Mo", 0.1412, 0.2205, 0.0542], ["Se", 0.8084, 0.8868, 0.9882], ["Se", 0.8085, 0.8869, 0.1187], ["Mo", 0.3084, 0.5542, 0.0542], ["Se", 0.9754, 0.2206, 0.9885], ["Se", 0.9744, 0.2204, 0.1191], ["Mo", 0.476, 0.8874, 0.0532], ["Se", 0.1423, 0.5536, 0.9884], ["Se", 0.1415, 0.5541, 0.119], ["Mo", 0.4749, 0.3866, 0.0541], ["Se", 0.1417, 0.054, 0.9888], ["Se", 0.1416, 0.0535, 0.1191], ["Mo", 0.6421, 0.72, 0.0536], ["Se", 0.3077, 0.3874, 0.9896], ["Se", 0.3082, 0.3871, 0.1194], ["Mo", 0.8086, 0.0537, 0.0536], ["Se", 0.4752, 0.7201, 0.9887], ["Se", 0.4759, 0.7212, 0.1189], ["Mo", 0.6426, 0.2203, 0.0544], ["Se", 0.3086, 0.8879, 0.988], ["Se", 0.31, 0.8882, 0.118], ["Mo", 0.808, 0.5533, 0.0535], ["Se", 0.4764, 0.2198, 0.9898], ["Se", 0.4753, 0.2202, 0.1195], ["Mo", 0.9752, 0.8872, 0.0537], ["Se", 0.6405, 0.5524, 0.9881], ["Se", 0.6421, 0.5536, 0.1189], ["Mo", 0.9752, 0.3874, 0.0538], ["Se", 0.6425, 0.0546, 0.9883], ["Se", 0.6418, 0.0529, 0.1189], ["Ta", 0.644, 0.2999, 0.4201], ["Ta", 0.0479, 0.8939, 0.3702], ["O", 0.2037, 0.0296, 0.6535], ["O", 0.6856, 0.3416, 0.727], ["O", 0.79, 0.5658, 0.7899], ["La", 0.2455, 0.2644, 0.6899], ["O", 0.2696, 0.3402, 0.3902], ["O", 0.4835, 0.144, 0.4199], ["Ta", 0.961, 0.8137, 0.5463], ["Ta", 0.4343, 0.4614, 0.4302], ["Ta", 0.497, 0.7084, 0.5079], ["O", 0.11, 0.8735, 0.308], ["Ta", 0.1463, 0.4049, 0.3762], ["Ta", 0.2988, 0.0626, 0.5858], ["O", 0.4694, 0.5896, 0.3739], ["O", 0.2994, 0.9086, 0.7239], ["O", 0.4481, 0.0913, 0.6382], ["O", 0.1696, 0.7563, 0.2311], ["O", 0.9764, 0.5195, 0.7174], ["Ta", 0.3241, 0.5943, 0.6975], ["O", 0.9645, 0.4074, 0.5002], ["O", 0.2611, 0.7022, 0.6595], ["Ta", 0.5109, 0.3413, 0.5441], ["Ta", 0.9253, 0.1068, 0.5957], ["O", 0.8996, 0.9737, 0.8278], ["O", 0.4736, 0.5402, 0.7348], ["O", 0.9286, 0.8652, 0.4806], ["O", 0.0352, 0.2825, 0.4316], ["O", 0.4411, 0.3393, 0.898], ["O", 0.7919, 0.0724, 0.7612], ["La", 0.3545, 0.9336, 0.4543], ["O", 0.9255, 0.4674, 0.2929], ["O", 0.0269, 0.3203, 0.3232], ["O", 0.9458, 0.9576, 0.5857], ["La", 0.8885, 0.5579, 0.6394], ["O", 0.4738, 0.3159, 0.6896], ["O", 0.3537, 0.6615, 0.5597], ["O", 0.7703, 0.2205, 0.2388], ["O", 0.5857, 0.0527, 0.6949], ["O", 0.3201, 0.2396, 0.5883], ["O", 0.0626, 0.7396, 0.5898], ["O", 0.8966, 0.3634, 0.8047], ["Ta", 0.8402, 0.2861, 0.3062], ["O", 0.6174, 0.8177, 0.7715], ["O", 0.4743, 0.776, 0.2755], ["O", 0.334, 0.526, 0.4739], ["O", 0.02, 0.724, 0.3985], ["O", 0.0839, 0.2442, 0.7832], ["Ta", 0.6887, 0.9482, 0.7114], ["O", 0.7072, 0.2773, 0.3512], ["La", 0.8211, 0.7747, 0.7678], ["O", 0.0408, 0.2034, 0.5274], ["O", 0.6187, 0.3552, 0.6055], ["O", 0.6302, 0.6486, 0.8364], ["La", 0.7789, 0.6488, 0.4331], ["O", 0.7369, 0.2175, 0.4554], ["Ta", 0.4045, 0.908, 0.6657], ["O", 0.076, 0.2458, 0.63], ["O", 0.091, 0.5122, 0.5935], ["O", 0.8447, 0.818, 0.3674], ["O", 0.0884, 0.6579, 0.8235], ["Ta", 0.6227, 0.2437, 0.6651], ["La", 0.1379, 0.1369, 0.4577], ["O", 0.6389, 0.3811, 0.4923], ["O", 0.5834, 0.629, 0.4651], ["O", 0.1926, 0.1475, 0.8649], ["O", 0.991, 0.7665, 0.6995], ["O", 0.5289, 0.3606, 0.8036], ["O", 0.1015, 0.5334, 0.4062], ["Ta", 0.5823, 0.4469, 0.7375], ["O", 0.1777, 0.4368, 0.7147], ["O", 0.8155, 0.0715, 0.6558], ["O", 0.3546, 0.492, 0.8386], ["La", 0.9326, 0.2831, 0.724], ["O", 0.7608, 0.84, 0.6895], ["O", 0.6272, 0.857, 0.369], ["O", 0.3439, 0.8039, 0.3749], ["O", 0.9227, 0.6459, 0.5029], ["O", 0.8035, 0.1317, 0.5506], ["O", 0.4984, 0.4976, 0.5567], ["O", 0.831, 0.0413, 0.4455], ["O", 0.2603, 0.5637, 0.3305], ["O", 0.0205, 0.0543, 0.3742], ["O", 0.6324, 0.796, 0.5555], ["O", 0.3684, 0.3122, 0.4829], ["Ta", 0.8193, 0.9812, 0.3771], ["O", 0.3643, 0.5083, 0.6427], ["Ta", 0.0862, 0.0944, 0.8038], ["Ta", 0.1303, 0.9267, 0.7184], ["O", 0.3296, 0.8878, 0.5942], ["O", 0.4913, 0.8406, 0.4711], ["Ta", 0.0003, 0.5604, 0.4624], ["O", 0.096, 0.9077, 0.7931], ["O", 0.444, 0.778, 0.8603], ["O", 0.7174, 0.5824, 0.6932], ["O", 0.1628, 0.9653, 0.5354], ["O", 0.5752, 0.4268, 0.4027], ["O", 0.4025, 0.0707, 0.8501], ["O", 0.8129, 0.1027, 0.3318], ["O", 0.045, 0.0356, 0.7252], ["Ta", 0.1988, 0.6878, 0.5753], ["La", 0.1143, 0.6606, 0.3242], ["La", 0.6191, 0.6653, 0.6278], ["O", 0.4384, 0.1379, 0.5345], ["O", 0.2791, 0.168, 0.7719], ["Ta", 0.935, 0.5315, 0.7873], ["Ta", 0.3785, 0.2138, 0.8401], ["O", 0.1747, 0.6976, 0.5003], ["O", 0.8387, 0.4759, 0.4224], ["La", 0.2414, 0.4122, 0.5604], ["Ta", 0.8827, 0.2123, 0.485], ["Ta", 0.478, 0.6768, 0.8149], ["O", 0.8114, 0.6857, 0.5858], ["O", 0.3489, 0.6835, 0.7659], ["O", 0.5056, 0.8119, 0.6738], ["O", 0.1955, 0.9901, 0.416], ["La", 0.2933, 0.8382, 0.8235], ["O", 0.7954, 0.2985, 0.6449], ["Ta", 0.4469, 0.7326, 0.3476], ["H", 0.4156, 0.7366, 0.246], ["H", 0.7202, 0.126, 0.2303], ["H", 0.1637, 0.8373, 0.2377], ["H", 0.1227, 0.7164, 0.1986], ["H", 0.6118, 0.5583, 0.8451], ["H", 0.8415, 0.0109, 0.8175], ["H", 0.4223, 0.4145, 0.8927], ["H", 0.2644, 0.439, 0.8245]]}, "definitions": "The barrier for holes is the channel's valence edge less the insulator's, and that for electrons is the insulator's conduction edge less the channel's. By our own rule, the glass's valence edge passes over one filled level for every 20 anions, which in oxides usually puts it 0.2 to 0.7 eV under the highest, and with nitrogen can put it further. Its conduction edge passes over up to as many empty levels that are spread over fewer than ten atoms.", "run_times": ["r²SCAN and HSE06 on the channel in our DFT code, 2 runs (3 to 12 atoms): 10 to 58 s each on 16 vCPUs (AMD EPYC).", "melt, quench and vibrations of the glass with PET-MAD, 6 runs (96 atoms): 793 to 2,011 s each on 4 vCPUs (AMD EPYC, Intel Xeon).", "r²SCAN relaxation of the glass in our DFT code, 6 runs (96 atoms): 142 to 574 s each on 16 vCPUs (AMD EPYC, Intel Xeon).", "levels of the glass in our DFT code, once with HSE06 and twice with dielectric-dependent PBE0, 6 runs (96 atoms): 222 to 411 s each on 16 vCPUs (AMD EPYC, Intel Xeon).", "melt and quench of the film with PET-MAD, 16 runs (127 atoms): 1,519 to 6,025 s each on 4 vCPUs (AMD EPYC).", "relaxation of the sheet on the film with PET-MAD and D3, 16 runs (163 atoms): 392 to 1,162 s each on 4 vCPUs (AMD EPYC).", "r²SCAN+rVV10 relaxation of the stack in our DFT code, 16 runs (163 atoms): 99 to 319 s each on 16 vCPUs (AMD EPYC, Intel Xeon)."]}